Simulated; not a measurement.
{"formula": "Sc2WO6", "space_group": "P4_2/mnm", "property": "point defect", "of": {"defect": "interstitial Sc"}, "method": {"name": "r²SCAN supercell at one k-point, searched from several starting structures in PBEsol, relaxed in VASP, given its energies by single points in our DFT code, corrected for its size, and set against HSE06's band edges", "program": "VASP 6.6.1 for the supercells' structures, with our DFT code for their energies, our DFT code for the band edges and the permittivity, and pydefect 0.10.1 for the correction", "known_error": "This sort of defect wasn't checked systematically, but donors' levels deeper than 0.1 eV were 0.4 eV from measured ones on average, and anion vacancies' 0.6 eV; formation energies were 0.5 eV off for Schottky and Frenkel pairs, nearly all in halides, and a like calculation of neutral oxygen vacancies was 0.8 eV off. All those tests but the oxygen vacancies' had VASP's energies for the supercells, and not our DFT code's. The cells weren't relaxed again in our DFT code, which would usually change the energies only slightly. A capture's relaxation and emission peak are more sensitive to that."}, "notes": ["Charges from +3 to +1 were calculated, in a supercell of 72 atoms whose images lie 9.5 Å apart. There, at one mean-value k-point, away from Γ, VASP relaxed eight defect structures with PBEsol, and then, with r²SCAN, the best at each charge that the defect held. A relaxation stops, often at its first step in the second functional, once it is predicted to gain under 4 meV more in the first or 8 meV in the second, and that gain is counted. One that runs out of steps may have up to 50 meV left. The size correction (after Kumagai and Oba) uses a static permittivity of 34.", "Where Sc has a partly filled d or f shell, its levels are less sure, since r²SCAN misplaces such a shell.", "Only its likeliest places were calculated, so a lower one may have been missed. Only the nearest neighbours are listed, so longer bonds may be left out. In such a compound of W, HSE06's gap may be too wide as well as too narrow, and the levels' depths err with it. The edges' error also passes into the formation energies of charged states, and of those with a shallow or localised carrier.", "The remaining notes are on the crystal's structure and ground state.", "The gap in r²SCAN is typically 20 to 30% too narrow, by our tests.", "With spin–orbit coupling a gap in r²SCAN is usually too narrow, so it needn't be nearer the real one than the gap without."], "caution": "Some of these results are doubtful; see the notes after them.", "values": {"host_band_gap_eV": 3.93, "stable_charges": [3, 2, 1, 0], "further_charges_may_be_stable": true, "transition_levels": [{"charges": "+3/+2", "above_valence_band_eV": 2.98, "below_conduction_band_eV": 0.95, "kind": "electron localised at the defect"}, {"charges": "+2/+1", "above_valence_band_eV": null, "below_conduction_band_eV": null}, {"charges": "+1/0", "above_valence_band_eV": null, "below_conduction_band_eV": null}], "formation_energy_with_fermi_level_at_valence_band_top_eV": {"+3": -5.6, "+2": -2.63, "+1": 0.95, "0": null}, "formation_energy_with_fermi_level_in_mid_gap_eV": 0.29, "growth_for_these_energies": {"favours_the_defect": "most", "chemical_potentials_from_elements_at_0_K_eV": {"Sc": -5.37}, "in_equilibrium_with": ["solid Sc₆WO₁₂ from Alexandria", "solid W₁₇O₄₇ from the Materials Project"]}, "opposite_growth": {"chemical_potentials_from_elements_at_0_K_eV": {"Sc": -8.07}, "in_equilibrium_with": ["O₂ gas at 1000 K and 1 bar", "solid Sc₂W₃O₁₂ from the Materials Project"], "adds_to_formation_energy_eV": 2.7}, "unpaired_electrons": {"+3": 0, "+2": 1, "+1": 0}, "capture_of_a_carrier": {"charge_before": 2, "captures": "hole", "zero_phonon_line_eV": 2.98, "relaxation_energy_eV": 0.95, "mean_phonon_energy_meV": 80, "huang_rhys_factor": 11.9, "classical_barrier_to_nonradiative_capture_eV": 1.08, "emission_peak_if_radiative_eV": 2.03, "emission_width_at_300_K_eV": 0.68}}, "structure": {"cell": {"a": 4.755, "c": 9.333}, "sites": [["Sc", "4e", 0, 0, 0.3336], ["W", "2a", 0, 0, 0], ["O", "4f", 0.2875, 0.2875, 0], ["O", "8j", 0.3102, 0.3102, 0.347]], "relaxed_in": "r²SCAN", "starting_structure": "a calculated one from the Alexandria database"}, "ground_state": {"method": "r²SCAN", "program": "our DFT code", "energy_above_hull_meV_per_atom": 9, "magnetic_order": "none"}, "notes_on_the_results": {"notes": ["Aligned by the mean electrostatic potential, HSE06's valence-band top lies 0.66 eV below r²SCAN's, and its conduction-band bottom 0.45 eV above r²SCAN's, whose gap is 2.81 eV with the supercell's settings. These values leave out spin–orbit coupling, which narrows the ground state's gap by 0.10 eV. Unless it is said below, a deep level stays put while those edges move, so its depth changes by that edge's shift.", "The formation energies and levels are from single points in our DFT code with r²SCAN, at the same k-point, on the structures that VASP relaxed: the perfect cell's and the defect's at charges of +3, +2 and +1, and also as the trapped electron distorts it. The elements' energies are our DFT code's too, as the chemical potentials are. The structures, the spins, the orbitals that decide which states count, the band masses and the relaxation that follows a capture are VASP's. So are r²SCAN's own gap and band edges above, and the energy by which the perfect crystal traps a carrier, which therefore compares only roughly with the energies here.", "At the level (+3/+2) the electron is localised on a single W (one with 6 O neighbours). Its energy is taken from the orbital that it fills, in the distorted cell with that orbital empty, since r²SCAN would spread it out, and moves with the conduction-band bottom from r²SCAN to HSE06. The level (+2/+1) isn't settled, since if the localised electron comes out too deep, it comes out too near the conduction band. The crossing (+3/+1) doesn't depend on that, and lies 3.28 eV above the valence-band top. The level (+1/0) isn't settled: at a charge of 0, its electron might trap itself in so polar a crystal, and no distortion that would trap it was calculated. It isn't known whether the defect can turn negative.", "At a charge of +3, it has 6 O at 1.99 to 2.12 Å. At a charge of +1, it has 6 O at 2.01 to 2.14 Å. At a charge of +2 the defect has the localised electron. 64% of its orbital is on one W, with 12% in all on two O nearby. The W's 6 bonds to O, of 1.84 to 2.09 Å, change by between −0.01 and +0.10 Å.", "From its element at 0 K, whatever else that would form, it costs 5.37 eV less.", "At a charge of +2 the defect can capture a hole from the valence-band top, which frees 2.98 eV. The atoms then move, by 1.6 amu^½ Å in mass-weighted distance, and give 0.95 eV to phonons, so the emission peaks at 2.03 eV. Of that relaxation, 0.34 eV is the correction for the cell's size, mostly for the ions' polarisation beyond it. The motion and its forces are only those within the cell. By the forces that set off that motion, the phonons' mean energy is 80 meV, and so the Huang–Rhys factor is 12. That makes the band 0.65 eV wide at half its height in the cold, and 0.68 eV at 300 K. The two states' parabolas cross 1.1 eV up, which is the classical barrier to capture without light. Any error in HSE06's gap passes into these energies. Stiff modes rule the phonons' mean energy, so the Huang–Rhys factor is a lower bound. The hole is taken from its band's edge, though by this method it first traps itself in this crystal, by 0.43 eV, which would lower the zero-phonon line by as much. In our tests in GaN, this method's emission peaks were 0.15 to 0.9 eV too low.", "These further numbers aren't settled. With a calculated band mass of 2.7 free-electron masses, a hydrogen-like model would bind the electron at a charge of 0 by roughly 0.032 eV.", "By this method an electron also traps itself in the perfect crystal, by 0.53 eV, so no more than the rest of its depth binds it to the defect.", "These numbers aren't settled, and are only for information. With the Fermi level at the valence-band top, the formation energy came out at 4.85 eV or less at a charge of 0. A bound isn't a run's energy, but that of the next charge with a weakly bound carrier added. Counted from the valence-band top, the runs put the level (+2/+1) at 3.58 eV.", "O₂ is taken as no richer than at 1000 K and 1 bar, and all else is at 0 K. With the Fermi level less than 1.87 eV above the valence-band top its energy is below zero, so it would form until it had pushed the Fermi level back.", "The remaining notes are on the crystal's structure and ground state.", "The crystal lies 9 meV per atom above another structure of this formula, one built by analogy with a form of Sc₂TeO₆, in space group P321."]}, "run_times": {"this_property": ["Our DFT code, r²SCAN single point, 6 runs: from 6 s (18 atoms, 75 k-points) to 2.1 min (73 atoms, 1 k-point, spin-polarised, charged cell) on 4 vCPUs, summing to 5.5 min.", "Our DFT code, HSE06 single point with band energies (18 atoms, 75 k-points, bands at 3 k-points): 92 s on 16 vCPUs (AMD EPYC).", "Our DFT code, r²SCAN single point with band energies (18 atoms, 108 k-points, bands at 4 k-points): 9 s on 4 vCPUs (AMD EPYC).", "Our DFT code, r²SCAN DFPT Γ-point phonons, permittivity and Born charges with their ground state (18 atoms, 64 k-points, further k-points of its own for the field's response): 36 s on 16 vCPUs (AMD EPYC).", "pydefect, finite-size charge corrections, 20 runs: 2 to 6 s each on 4 vCPUs, summing to 67 s.", "Our DFT code, r²SCAN single point with band energies (18 atoms, 108 k-points, bands at 14 k-points): 34 s on 4 vCPUs (Intel Xeon).", "Its runs, timed or not, include those on the perfect crystal, and any on an element, but not those behind its hull of competing phases."]}}